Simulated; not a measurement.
{"series": "A free film of tetragonal (P4₂/nmc) ZrO2 with (112) faces, 8 layers of cations thick, at its crystal's own lattice, with n × (O added as a peroxide) on each face of the cell", "what_changes": "the number n", "about": "These values are gathered from the members' own records, and the series may have further members that aren't given here. A pair of members is compared in the methods that have both. The methods disagree on it if two put it in opposite orders, each by more than any stated margin, and it's otherwise too close to tell if one is within that margin. Signs are counted likewise. A percentage is null where the mean size is within the margin. Agreement between methods doesn't show that they're right.", "quantities": [{"quantity": "the mean surface energy of its two faces, against free O2 at 0 K, in J/m²", "methods_and_checks": ["Single points, in VASP unless another code is named, on r²SCAN+rVV10 structures that the learned potential PET-MAD searched, at 0 K with static nuclei. One-shot HSE06 is HSE06's energy and levels on r²SCAN+rVV10's orbitals, without self-consistency. It hasn't been checked against measurements. A search with twice the effort, from another seed, found a lower form, by over 0.02 J/m², in 3 of 34 films with an ending or moved ions that keep their phase. The largest gain was 0.09 J/m², or 8% of their mean surface energy. The records give the forms so found, but a film with no such start may have missed as much."], "members": [{"member": "n = 1", "note": "The bare film that its change counts from is only metastable, 0.11 J/m² over one that has left the phase, in r²SCAN+rVV10.", "r²SCAN+rVV10": 1.693, "r²SCAN": 1.496, "PBEsol": 1.344, "LDA": 1.466, "one-shot HSE06": 1.439, "HSE06": 1.435}, {"member": "n = 3", "note": "The bare film that its change counts from is only metastable, 0.11 J/m² over one that has left the phase, in r²SCAN+rVV10.", "r²SCAN+rVV10": 2.23, "r²SCAN": 2.119, "PBEsol": 1.829, "LDA": 1.714, "one-shot HSE06": 2.169}], "agreement": {"margin": 0.02, "all methods": {"on_each_member's_sign": {"agree": 2, "disagree": 0}, "on_each_pair's_order": {"agree": 1, "disagree": 0}}, "r²SCAN against r²SCAN+rVV10": {"on_each_member's_sign": {"agree": 2, "disagree": 0}, "on_each_pair's_order": {"agree": 1, "disagree": 0}, "mean_difference": -0.154, "mean_absolute_difference_as_percent_of_the_mean_size": 7.9, "mean_absolute_difference_in_changes_between_members_as_percent_of_their_mean_size": 16.0}, "PBEsol against r²SCAN+rVV10": {"on_each_member's_sign": {"agree": 2, "disagree": 0}, "on_each_pair's_order": {"agree": 1, "disagree": 0}, "mean_difference": -0.375, "mean_absolute_difference_as_percent_of_the_mean_size": 19.1, "mean_absolute_difference_in_changes_between_members_as_percent_of_their_mean_size": 9.7}, "LDA against r²SCAN+rVV10": {"on_each_member's_sign": {"agree": 2, "disagree": 0}, "on_each_pair's_order": {"agree": 1, "disagree": 0}, "mean_difference": -0.372, "mean_absolute_difference_as_percent_of_the_mean_size": 18.9, "mean_absolute_difference_in_changes_between_members_as_percent_of_their_mean_size": 53.8}, "one-shot HSE06 against r²SCAN+rVV10": {"on_each_member's_sign": {"agree": 2, "disagree": 0}, "on_each_pair's_order": {"agree": 1, "disagree": 0}, "mean_difference": -0.157, "mean_absolute_difference_as_percent_of_the_mean_size": 8.0, "mean_absolute_difference_in_changes_between_members_as_percent_of_their_mean_size": 35.9}}}, {"quantity": "the film's energy over the compound's usual crystal, against free O2 at 0 K, in meV per cation", "methods_and_checks": ["Single points, in VASP unless another code is named, on r²SCAN+rVV10 structures that the learned potential PET-MAD searched, at 0 K with static nuclei. One-shot HSE06 is HSE06's energy and levels on r²SCAN+rVV10's orbitals, without self-consistency. It hasn't been checked against measurements. A search with twice the effort, from another seed, found a lower form, by over 0.02 J/m², in 3 of 34 films with an ending or moved ions that keep their phase. The largest gain was 0.09 J/m², or 8% of their mean surface energy. The records give the forms so found, but a film with no such start may have missed as much."], "members": [{"member": "n = 1", "note": "The bare film that its change counts from is only metastable, 0.11 J/m² over one that has left the phase, in r²SCAN+rVV10.", "r²SCAN+rVV10": 549.3, "r²SCAN": 511.3, "PBEsol": 466.5, "LDA": 477.9, "one-shot HSE06": 511.9, "HSE06": 509.5}, {"member": "n = 3", "note": "The bare film that its change counts from is only metastable, 0.11 J/m² over one that has left the phase, in r²SCAN+rVV10.", "r²SCAN+rVV10": 704.3, "r²SCAN": 691.1, "PBEsol": 606.4, "LDA": 549.3, "one-shot HSE06": 722.5}], "agreement": {"margin": 3.0, "all methods": {"on_each_member's_sign": {"agree": 2, "disagree": 0}, "on_each_pair's_order": {"agree": 1, "disagree": 0}}, "r²SCAN against r²SCAN+rVV10": {"on_each_member's_sign": {"agree": 2, "disagree": 0}, "on_each_pair's_order": {"agree": 1, "disagree": 0}, "mean_difference": -25.6, "mean_absolute_difference_as_percent_of_the_mean_size": 4.1, "mean_absolute_difference_in_changes_between_members_as_percent_of_their_mean_size": 16.0}, "PBEsol against r²SCAN+rVV10": {"on_each_member's_sign": {"agree": 2, "disagree": 0}, "on_each_pair's_order": {"agree": 1, "disagree": 0}, "mean_difference": -90.3, "mean_absolute_difference_as_percent_of_the_mean_size": 14.4, "mean_absolute_difference_in_changes_between_members_as_percent_of_their_mean_size": 9.7}, "LDA against r²SCAN+rVV10": {"on_each_member's_sign": {"agree": 2, "disagree": 0}, "on_each_pair's_order": {"agree": 1, "disagree": 0}, "mean_difference": -113.0, "mean_absolute_difference_as_percent_of_the_mean_size": 18.1, "mean_absolute_difference_in_changes_between_members_as_percent_of_their_mean_size": 53.9}, "one-shot HSE06 against r²SCAN+rVV10": {"on_each_member's_sign": {"agree": 2, "disagree": 0}, "on_each_pair's_order": {"agree": 1, "disagree": 0}, "mean_difference": -9.6, "mean_absolute_difference_as_percent_of_the_mean_size": 4.4, "mean_absolute_difference_in_changes_between_members_as_percent_of_their_mean_size": 35.9}}}, {"quantity": "the film's gap, in eV", "methods_and_checks": ["Single points, in VASP unless another code is named, on r²SCAN+rVV10 structures that the learned potential PET-MAD searched, at 0 K with static nuclei. One-shot HSE06 is HSE06's energy and levels on r²SCAN+rVV10's orbitals, without self-consistency. The crystals' ionisation energies in HSE06, one-shot or self-consistent, against 9 from photoemission on oxides and GaN: 7% off on average (our mark is 10%), and 3 are too large in size; the changes between them are 71% off (mark 50%), and 24 of 27 go the right way. This missed our marks. A search with twice the effort, from another seed, found a lower form, by over 0.02 J/m², in 3 of 34 films with an ending or moved ions that keep their phase. The largest gain was 0.09 J/m², or 8% of their mean surface energy. The records give the forms so found, but a film with no such start may have missed as much. One-shot gaps are wider than self-consistent ones by 10% in TiO2, 32% in CeO2, and within 5% of them in our other compounds that had both."], "members": [{"member": "n = 1", "note": "The bare film that its change counts from is only metastable, 0.11 J/m² over one that has left the phase, in r²SCAN+rVV10.", "r²SCAN+rVV10": 3.78, "one-shot HSE06": 5.19, "HSE06": 5.09}, {"member": "n = 3", "note": "The bare film that its change counts from is only metastable, 0.11 J/m² over one that has left the phase, in r²SCAN+rVV10.", "r²SCAN+rVV10": 3.0, "one-shot HSE06": 4.46}], "agreement": {"margin": 0.05, "all methods": {"on_each_member's_sign": {"agree": 2, "disagree": 0}, "on_each_pair's_order": {"agree": 1, "disagree": 0}}, "one-shot HSE06 against r²SCAN+rVV10": {"on_each_member's_sign": {"agree": 2, "disagree": 0}, "on_each_pair's_order": {"agree": 1, "disagree": 0}, "mean_difference": 1.44, "mean_absolute_difference_as_percent_of_the_mean_size": 42.3, "mean_absolute_difference_in_changes_between_members_as_percent_of_their_mean_size": 6.4}}}, {"quantity": "the crystal's ionisation energy through the film's faces, as their mean, in eV", "methods_and_checks": ["Single points, in VASP unless another code is named, on r²SCAN+rVV10 structures that the learned potential PET-MAD searched, at 0 K with static nuclei. One-shot HSE06 is HSE06's energy and levels on r²SCAN+rVV10's orbitals, without self-consistency. The crystals' ionisation energies in HSE06, one-shot or self-consistent, against 9 from photoemission on oxides and GaN: 7% off on average (our mark is 10%), and 3 are too large in size; the changes between them are 71% off (mark 50%), and 24 of 27 go the right way. This missed our marks. A search with twice the effort, from another seed, found a lower form, by over 0.02 J/m², in 3 of 34 films with an ending or moved ions that keep their phase. The largest gain was 0.09 J/m², or 8% of their mean surface energy. The records give the forms so found, but a film with no such start may have missed as much. One-shot gaps are wider than self-consistent ones by 10% in TiO2, 32% in CeO2, and within 5% of them in our other compounds that had both."], "members": [{"member": "n = 1", "note": "The bare film that its change counts from is only metastable, 0.11 J/m² over one that has left the phase, in r²SCAN+rVV10.", "r²SCAN+rVV10": 7.46, "one-shot HSE06": 8.18, "HSE06": 8.17}, {"member": "n = 3", "note": "The bare film that its change counts from is only metastable, 0.11 J/m² over one that has left the phase, in r²SCAN+rVV10.", "r²SCAN+rVV10": 8.71, "one-shot HSE06": 9.44}], "agreement": {"margin": 0.05, "all methods": {"on_each_member's_sign": {"agree": 2, "disagree": 0}, "on_each_pair's_order": {"agree": 1, "disagree": 0}}, "one-shot HSE06 against r²SCAN+rVV10": {"on_each_member's_sign": {"agree": 2, "disagree": 0}, "on_each_pair's_order": {"agree": 1, "disagree": 0}, "mean_difference": 0.725, "mean_absolute_difference_as_percent_of_the_mean_size": 9.0, "mean_absolute_difference_in_changes_between_members_as_percent_of_their_mean_size": 0.8}}}, {"quantity": "the energy of the change from the bare film, against free O2 at 0 K, in eV for each (O added as a peroxide)", "methods_and_checks": ["Single points, in VASP unless another code is named, on r²SCAN+rVV10 structures that the learned potential PET-MAD searched, at 0 K with static nuclei. One-shot HSE06 is HSE06's energy and levels on r²SCAN+rVV10's orbitals, without self-consistency. It hasn't been checked against measurements. A search with twice the effort, from another seed, found a lower form, by over 0.02 J/m², in 3 of 34 films with an ending or moved ions that keep their phase. The largest gain was 0.09 J/m², or 8% of their mean surface energy. The records give the forms so found, but a film with no such start may have missed as much."], "members": [{"member": "n = 1", "note": "The bare film that its change counts from is only metastable, 0.11 J/m² over one that has left the phase, in r²SCAN+rVV10.", "r²SCAN+rVV10": -0.498, "r²SCAN": -0.37, "PBEsol": -0.51, "LDA": -0.854, "one-shot HSE06": -0.216, "HSE06": -0.229}, {"member": "n = 3", "note": "The bare film that its change counts from is only metastable, 0.11 J/m² over one that has left the phase, in r²SCAN+rVV10.", "r²SCAN+rVV10": 0.247, "r²SCAN": 0.356, "PBEsol": 0.203, "LDA": -0.094, "one-shot HSE06": 0.489}], "agreement": {"margin": 0.03, "all methods": {"on_each_member's_sign": {"agree": 1, "disagree": 1}, "on_each_pair's_order": {"agree": 1, "disagree": 0}}, "r²SCAN against r²SCAN+rVV10": {"on_each_member's_sign": {"agree": 2, "disagree": 0}, "on_each_pair's_order": {"agree": 1, "disagree": 0}, "mean_difference": 0.118, "mean_absolute_difference_as_percent_of_the_mean_size": 31.8, "mean_absolute_difference_in_changes_between_members_as_percent_of_their_mean_size": 2.6}, "PBEsol against r²SCAN+rVV10": {"on_each_member's_sign": {"agree": 2, "disagree": 0}, "on_each_pair's_order": {"agree": 1, "disagree": 0}, "mean_difference": -0.028, "mean_absolute_difference_as_percent_of_the_mean_size": 7.5, "mean_absolute_difference_in_changes_between_members_as_percent_of_their_mean_size": 4.3}, "LDA against r²SCAN+rVV10": {"on_each_member's_sign": {"agree": 1, "disagree": 1}, "on_each_pair's_order": {"agree": 1, "disagree": 0}, "mean_difference": -0.348, "mean_absolute_difference_as_percent_of_the_mean_size": 93.6, "mean_absolute_difference_in_changes_between_members_as_percent_of_their_mean_size": 2.0}, "one-shot HSE06 against r²SCAN+rVV10": {"on_each_member's_sign": {"agree": 2, "disagree": 0}, "on_each_pair's_order": {"agree": 1, "disagree": 0}, "mean_difference": 0.262, "mean_absolute_difference_as_percent_of_the_mean_size": 70.3, "mean_absolute_difference_in_changes_between_members_as_percent_of_their_mean_size": 5.4}}}, {"quantity": "the mean surface stress, in N/m", "methods_and_checks": ["Single points, in VASP unless another code is named, on r²SCAN+rVV10 structures that the learned potential PET-MAD searched, at 0 K with static nuclei. One-shot HSE06 is HSE06's energy and levels on r²SCAN+rVV10's orbitals, without self-consistency. It hasn't been checked against measurements. A search with twice the effort, from another seed, found a lower form, by over 0.02 J/m², in 3 of 34 films with an ending or moved ions that keep their phase. The largest gain was 0.09 J/m², or 8% of their mean surface energy. The records give the forms so found, but a film with no such start may have missed as much."], "members": [{"member": "n = 1", "note": "The bare film that its change counts from is only metastable, 0.11 J/m² over one that has left the phase, in r²SCAN+rVV10.", "r²SCAN+rVV10": 2.42}, {"member": "n = 3", "note": "The bare film that its change counts from is only metastable, 0.11 J/m² over one that has left the phase, in r²SCAN+rVV10.", "r²SCAN+rVV10": 0.5}]}]}